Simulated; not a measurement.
{"formula": "YCuS2", "space_group": "P2_12_12_1", "property": "thermal expansion", "method": {"name": "the quasi-harmonic approximation to first order (Grüneisen's relation), by finite displacements in r²SCAN", "program": "The DFT code for the forces and stresses, with our own scripts for the phonons and their sums", "known_error": "In our test of r²SCAN on 31 insulators without moments, mostly simple and all bonded in three dimensions, the mean coefficient near 300 K was typically 9% from the measured one, and nine in ten were within 20%, while the seven whose axes were compared, all uniaxial, were typically 1 × 10⁻⁶/K off along an axis and 4 at worst, which a crystal that expands more may exceed."}, "notes": ["The phonons are frozen waves at 4 special wavevectors, in supercells of up to 32 atoms, with the crystal pulled and pushed by up to 0.8%.", "The modes and the stiffness are kept as at 0 K, so above 300 K a real crystal's coefficient usually rises further than these do.", "The full quasi-harmonic approximation, which lets the crystal soften as it swells, tends to overshoot in insulators. Here the full approximation takes each frequency as a straight line in the strain. In our test on seven cubic crystals, a fifth to a third of its rise over the first-order value came from that simplification.", "The listed modes are at the volume of 0 K, and their Grüneisen parameters are for pressure from all sides. A single mode's is less sure than a group's, above all at a low frequency.", "Left out are defects, melting and other changes of phase, and any anharmonicity beyond the modes' shift with strain.", "A mean coefficient is over the directions, and at one temperature unless a range is named. The bulk moduli are Reuss's bound. Those at 0 and 300 K are the static lattice's at those temperatures' volumes, so they have only the softening that comes from swelling. The modes are grouped by frequency, and their Grüneisen parameters are weighted by heat capacity. Those, the thermal pressures and any compliances are at the volume of 0 K with zero-point motion, and the mean coefficient is the thermal pressure over three times the modulus there.", "Wavevectors q are in the reciprocal axes of the conventional cell.", "The remaining notes are on the crystal's structure and ground state.", "r²SCAN puts Cu's and Ag's filled d levels too high, so such a compound's gap is typically 0.6 to 1.1 eV too narrow, and can close."], "caution": "Some of these results are doubtful; see the notes after them.", "values": {"mean_linear_expansion_at_300_K_1e-6_per_K": 15.1, "expansion_by_axis_at_300_K_1e-6_per_K": {"a": -3.3, "b": 29, "c": 19.5}, "thermal_pressure_by_axis_at_300_K_MPa_per_K": {"a": 2.6, "b": 4.0, "c": 3.8}, "compliances_at_0_K_per_TPa": {"S11": 15.5, "S22": 13.6, "S33": 12.1, "S12": -5.61, "S13": -5.66, "S23": -2.94}, "mean_linear_expansion_by_temperature_1e-6_per_K": {"100 K": 10.2, "200 K": 14.0, "300 K": 15.1, "400 K": 15.5, "500 K": 15.7, "700 K": null, "1000 K": null, "1300 K": null}, "mean_linear_expansion_from_300_to_1000_K_1e-6_per_K": null, "fully_quasi_harmonic_expansion_at_300_K_1e-6_per_K": 16.9, "mean_gruneisen_parameter_at_300_K": 1.84, "mean_frequency_by_half_of_the_modes_cm-1": {"lower": 100, "upper": 255}, "gruneisen_parameter_by_half_of_the_modes": {"lower": 2.0, "upper": 1.6}, "part_of_mean_expansion_by_half_of_the_modes_1e-6_per_K": {"lower": 8.8, "upper": 6.3}, "thermal_pressure_at_300_K_MPa_per_K": 3.5, "zero_point_swelling_percent_of_volume": 0.58, "volume_at_300_K_Å3_per_atom": 20.33, "density_at_300_K_g_per_cm3": 4.42, "static_bulk_modulus_GPa": 79, "bulk_modulus_at_0_K_GPa": 78, "bulk_modulus_at_300_K_GPa": 74, "heat_capacity_at_constant_pressure_at_300_K_J_per_K_mol_atoms": 23.8, "specific_heat_at_300_K_J_per_g_K": 0.439, "calculated_wavevectors": [{"at": "q = (0, 0, 1/2)", "percent_of_zone": 25.0, "modes_as_cm-1_and_gruneisen_parameter": [[35, 3.9], [35, 3.9], [39, 1.2], [39, 1.2], [65, 1.6], [65, 1.6], [73, 3.3], [73, 3.3], [79, 4.1], [79, 4.1], [88, 1.6], [88, 1.6], [91, 1.8], [91, 1.8], [104, 2.7], [104, 2.7], [106, 2.1], [106, 2.1], [117, 2.7], [117, 2.7], [142, 1.9], [142, 1.9], [166, 2.8], [166, 2.8], [180, 1.38], [180, 1.38], [201, 1.64], [201, 1.64], [220, 1.7], [220, 1.7], [228, 1.81], [228, 1.81], [235, 1.56], [235, 1.56], [242, 1.37], [242, 1.37], [255, 1.56], [255, 1.56], [262, 1.76], [262, 1.76], [285, 1.69], [285, 1.69], [303, 1.43], [303, 1.43], [312, 1.44], [312, 1.44], [362, 1.12], [362, 1.12]]}, {"at": "q = (0, 1/2, 1/2)", "percent_of_zone": 25.0, "modes_as_cm-1_and_gruneisen_parameter": [[63, 3.9], [63, 3.9], [63, 1.8], [63, 1.8], [71, 1.2], [71, 1.2], [74, 1.6], [74, 1.6], [84, 2.5], [84, 2.5], [88, 2.5], [88, 2.5], [94, 2.4], [94, 2.4], [101, 1.4], [101, 1.4], [116, 1.8], [116, 1.8], [117, 2.7], [117, 2.7], [145, 1.9], [145, 1.9], [170, 1.31], [170, 1.31], [197, 2.04], [197, 2.04], [204, 2.01], [204, 2.01], [214, 1.53], [214, 1.53], [224, 1.66], [224, 1.66], [229, 1.78], [229, 1.78], [244, 1.66], [244, 1.66], [248, 1.52], [248, 1.52], [256, 2.0], [256, 2.0], [278, 1.78], [278, 1.78], [302, 1.44], [302, 1.44], [336, 1.23], [336, 1.23], [336, 1.21], [336, 1.21]]}, {"at": "q = (1/2, 0, 1/2)", "percent_of_zone": 25.0, "modes_as_cm-1_and_gruneisen_parameter": [[68, 1.0], [68, 1.0], [70, 3.1], [70, 3.1], [73, 3.5], [73, 3.5], [78, 0.9], [78, 0.9], [90, 0.7], [90, 0.7], [94, 1.7], [94, 1.7], [97, 2.5], [97, 2.5], [104, 2.4], [104, 2.4], [117, 1.7], [117, 1.7], [123, 1.7], [123, 1.7], [172, 1.31], [172, 1.31], [176, 2.22], [176, 2.22], [191, 1.82], [191, 1.82], [210, 1.51], [210, 1.51], [221, 1.28], [221, 1.28], [223, 2.02], [223, 2.02], [237, 1.5], [237, 1.5], [237, 1.75], [237, 1.75], [261, 1.76], [261, 1.76], [271, 1.54], [271, 1.54], [281, 1.73], [281, 1.73], [287, 1.54], [287, 1.54], [320, 1.53], [320, 1.53], [327, 1.3], [327, 1.3]]}, {"at": "q = (1/2, 1/2, 1/2)", "percent_of_zone": 25.0, "modes_as_cm-1_and_gruneisen_parameter": [[57, -0.9], [57, -0.9], [57, -0.9], [57, -0.9], [80, 3.0], [80, 3.0], [80, 3.0], [80, 3.0], [87, 2.0], [87, 2.0], [87, 2.0], [87, 2.0], [101, 2.8], [101, 2.8], [101, 2.8], [101, 2.8], [120, 1.3], [120, 1.3], [120, 1.3], [120, 1.3], [172, 1.79], [172, 1.79], [172, 1.79], [172, 1.79], [190, 2.15], [190, 2.15], [190, 2.15], [190, 2.15], [216, 1.46], [216, 1.46], [216, 1.46], [216, 1.46], [239, 1.75], [239, 1.75], [239, 1.75], [239, 1.75], [259, 1.52], [259, 1.52], [259, 1.52], [259, 1.52], [288, 1.7], [288, 1.7], [288, 1.7], [288, 1.7], [326, 1.38], [326, 1.38], [326, 1.38], [326, 1.38]]}]}, "measured": ["Measured on YCuS2 (Pnma): volume 21.06 Å³/atom (diffraction)."], "structure": {"cell": {"a": 4.21, "b": 6.059, "c": 12.557}, "sites": [["Y", "4a", 0.2272, 0.1862, 0.1233], ["Cu", "4a", 0.008, 0.3111, 0.6287], ["S", "4a", 0.2266, 0.1127, 0.7767], ["S", "4a", 0.2331, 0.5241, 0.9804]], "relaxed_in": "r²SCAN", "starting_structure": "a calculated one from the Materials Cloud three-dimensional crystals database, as copied in the data set Massive Atomic Diversity"}, "ground_state": {"method": "r²SCAN", "program": "dft", "energy_above_hull_meV_per_atom": 52, "magnetic_order": "none"}, "notes_on_the_results": {"notes": ["As a check, a set that samples the zone more coarsely (one special wavevector, in a supercell of 64 atoms) gives a mean coefficient of 14.8 × 10⁻⁶/K and a mean Grüneisen parameter of 1.80, both at 300 K. Along an axis the two sets' coefficients differ by up to 2.1 × 10⁻⁶/K. Both sets were chosen by the learned potentials PET-OMAD and PET-MAD, which give 14.0 and 13.5 × 10⁻⁶/K for the mean coefficient at 300 K, on structures that the potentials relaxed and DFT didn't.", "By 700 K its length along an axis has changed by over 1.7%, beyond which this first-order theory isn't trusted. At face value, and if the crystal stays solid, its mean coefficients in 10⁻⁶/K are 15.9 at 700 K, 16.0 at 1000 K, 16.0 at 1300 K and an average of 15.8 from 300 to 1000 K, none of which is counted as a result.", "In the coarser set of wavevectors, the Grüneisen parameters of the groups of modes differ by up to 0.12, and their mean frequencies by up to 2%.", "Modes with a negative Grüneisen parameter cancel 1% of what the rest adds to the mean coefficient. In the coarser set that share is 0%.", "In DFT the crystal has no imaginary mode at the wavevectors that were calculated for these numbers, near the volume that zero-point motion gives it. It is stable throughout the zone in the learned potentials PET-OMAD, PET-MAD and PET-OMat, on structures that the potentials relaxed and DFT didn't.", "A separate calculation of its harmonic spectrum, by frozen waves, found no imaginary mode at its own wavevectors.", "The remaining notes are on the crystal's structure and ground state.", "The crystal lies 52 meV per atom above another structure of this formula, one from the Materials Project in space group Pnma."]}, "run_times": {"this_property": ["The learned potential PET-OMAD, relaxation, and quasi-harmonic phonons in supercells (16-atom unit cell): 2.4 min on 4 vCPUs (AMD EPYC).", "The learned potential PET-MAD, relaxation, and quasi-harmonic phonons in supercells (16-atom unit cell): 2.8 min on 4 vCPUs (AMD EPYC).", "The learned potential PET-OMat, relaxation, and quasi-harmonic phonons in supercells (16-atom unit cell): 2.4 min on 4 vCPUs (AMD EPYC).", "r²SCAN single point, 40 runs (16 atoms, 72 k-points): 26 s to 2.3 min each on 4 vCPUs (Intel Xeon), summing to 32 min.", "r²SCAN single point, 360 runs: from 11 s (32 atoms, 36 k-points) to 11 min (64 atoms, 3×3×3 k-mesh) on 16 vCPUs, summing to 5.4 h.", "Together these used 89 vCPU-hours."]}}